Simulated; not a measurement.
{"formula": "BaPdAuGa2", "space_group": "P4/nmm", "property": "Bader charges", "method": {"name": "r²SCAN, with Bader's analysis of the density", "program": "our DFT code", "known_error": "In our tests on over 100 crystals, our DFT code's and VASP's mean charges of an element differed by 0.01 e in the median, and by about 0.3 e at most, in perchlorates, where our DFT code's match a calculation with all the electrons."}, "notes": ["Sites are numbered by element in the order of the structure's list, and are given only where an element's atoms differ by 0.05 e or more.", "A Bader charge is not an oxidation state: in a salt it's usually smaller, and in an alloy it also counts how the atoms share the space.", "Our own script averages the atoms' charges, and gives any maximum of the density on a bond between two like atoms of a non-metal or metalloid to those atoms.", "Electrons between the atoms, as in an electride, count as an atom's unless the density has a maximum there.", "The values leave out spin–orbit coupling."], "values": {"mean_charges_e": {"Ba": 1.28, "Pd": -0.94, "Au": -0.82, "Ga": 0.24}, "charges_of_unlike_sites_e": {"Ga1": 0.19, "Ga2": 0.28}, "mean_basin_volumes_Å3": {"Ba": 25.2, "Pd": 24.4, "Au": 25.2, "Ga": 17.7}}, "structure": {"origin_choice": 2, "cell": {"a": 4.603, "c": 10.409}, "sites": [["Ba", "2c", 0.25, 0.25, 0.2525], ["Pd", "2c", 0.25, 0.25, 0.6176], ["Au", "2a", 0.75, 0.25, 0], ["Ga", "2b", 0.75, 0.25, 0.5], ["Ga", "2c", 0.25, 0.25, 0.8703]], "relaxed_in": "r²SCAN", "starting_structure": "a calculated one from the Open Quantum Materials Database"}, "ground_state": {"method": "r²SCAN", "program": "our DFT code", "energy_above_hull_meV_per_atom": 62, "magnetic_order": "none"}, "run_times": {"this_property": ["Our DFT code, r²SCAN single point with Bader charges (10 atoms, 384 k-points): 63 s on 4 vCPUs (Intel Xeon)."]}}